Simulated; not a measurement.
{"formula": "Mo4GaGeC2", "space_group": "P-6m2", "property": "plasma frequency and Fermi velocity", "method": {"name": "r²SCAN", "program": "The DFT code and BoltzTraP2 26.3.1", "known_error": "In our tests on 28 metals, its plasma frequencies missed the measured ones by 13% in the median and were mostly too high, most of all in the magnets Fe and FeSn, at 1.7 and 2.6 times the measured."}, "notes": ["BoltzTraP2 interpolated the bands from 455 irreducible k-points. The sums over the Fermi surface are at 300 K, without spin–orbit coupling. The plasma frequency is Drude's, unscreened. All electrons are taken to have one mean free path λ, which isn't calculated. Correlations that make electrons heavier are left out."], "structure": {"cell": {"a": 3.103, "c": 12.739}, "sites": [["Mo", "2g", 0, 0, 0.3435], ["Mo", "2h", "1/3", "2/3", 0.1653], ["Ga", "1a", 0, 0, 0], ["Ge", "1d", "1/3", "2/3", 0.5], ["C", "2i", "2/3", "1/3", 0.253]], "relaxed_in": "r²SCAN", "starting_structure": "a calculated one from the Open Quantum Materials Database"}, "values": {"plasma_frequency_eV": 5.03, "rms_fermi_velocity_1e5_m_per_s": 5.06, "resistivity_times_mean_free_path_1e-16_ohm_m2": 10.2, "lowest_plasma_frequency_eV": 3.44, "highest_plasma_frequency_eV": 5.67, "resistivity_times_mean_free_path_along_best_axis_1e-16_ohm_m2": 8.01, "resistivity_times_mean_free_path_along_worst_axis_1e-16_ohm_m2": 22.5}, "ground_state": {"method": "r²SCAN", "program": "dft", "energy_above_hull_meV_per_atom": 72, "magnetic_order": "none"}, "notes_on_the_results": {"notes": ["The plasma frequency is 5.67 eV in the ab plane and 3.44 along c, with a root mean square of 5.03. On their own k-mesh, these sums have 0.50 states per eV and atom at the Fermi level.", "The resistivity times λ is 8.01 × 10⁻¹⁶ Ω m² in the ab plane and 22.5 along c, with a harmonic mean of 10.2."]}, "run_times": {"this_property": ["r²SCAN single point with band energies, 2 runs (8 atoms, 507 k-points): 16 s (bands at 81 k-points) and 26 s (bands at 192 k-points) on 4 vCPUs (AMD EPYC).", "r²SCAN single point with band energies, 3 runs (8 atoms, 507 k-points): from 12 s (bands at 455 k-points) to 15 s (bands at 320 k-points) on 16 vCPUs (AMD EPYC), summing to 41 s.", "BoltzTraP2, band interpolation and Boltzmann transport, 3 runs (8 atoms, 7 bands): from 8 s (81 irreducible k-points) to 9 s (455 irreducible k-points) on 4 vCPUs (AMD EPYC), summing to 25 s.", "Together these used 15 vCPU-minutes."]}}